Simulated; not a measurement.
{"formula": "Y3Al3Cr2O12", "space_group": "Ia-3d", "property": "lattice thermal conductivity", "of": {"temperature_K": 600}, "method": {"name": "the phonons' Boltzmann equation with three-phonon, four-phonon and isotope scattering but none by spins, and wave-like tunnelling between branches, on forces from r²SCAN+U", "program": "The DFT code, phono3py 4.13 and FourPhonon 1.3, with our own scripts for the force constants and the isotopes' scattering", "known_error": "In our test of r²SCAN near 300 K on 44 crystals that are bonded in three dimensions, it lay typically 13% above single crystals' measured values and 50% above polycrystals', and one in ten was off by a factor of 2. None of those was a metal or a magnet, or held hydrogen. Our tests used an earlier version of our scripts."}, "notes": ["The crystal is taken as perfectly ordered, and any mixing of its elements on one kind of site, as in a solid solution, would usually lower the conductivity, and greatly if their masses differ widely.", "The conductivity is a mean over directions, for the perfect lattice as it is at 0 K, whether or not that survives to this temperature.", "The force constants were fitted to the forces in 18 randomly displaced supercells, with Born charges found by perturbation theory with PBEsol+U, on the crystal as relaxed in that, with a U of 2.8 eV on Cr.", "The forces are those of the ferromagnetic state that was calculated, at 0 K. Heat that the spins carry is left out, and so is their scattering of phonons. That scattering would lower the lattice's part, above all where the spins are disordered. In our test at 300 K, MnF₂, MnO and MnTe, and NiO and Fe₂O₃ with a U, came out at 0.7 to 1.4 times their measured conductivities, but Cr₂O₃ at 3.4 times.", "The strongest bonds set the cubic forces' share, which says little of a loosely held atom.", "The carriers' medians are weighted by the heat that each mode carries, and that of the free path needn't be the product of the other two. These medians follow whichever modes still carry the heat, so more scattering can raise them.", "Branches are counted from the lowest at each wavevector.", "The phonons' mesh has 125 wavevectors, and a listed mode's share of the heat is that of all its equivalent wavevectors together. The modes nearest Γ also stand for the longer waves that the mesh misses, so their shares, and those of the lowest frequencies, depend on the mesh.", "Tunnelling between branches is in the conductivity, and is left out of the shares of the heat and of the medians.", "The heat capacity and the diffusivity too are the vibrations' alone.", "Wavevectors q are in the reciprocal axes of the conventional cell.", "The remaining notes are on the crystal's structure and ground state.", "In our tests on oxides, the gap in r²SCAN with a U missed measured ones by 0.5 eV on average, and was about as often too wide as too narrow.", "r²SCAN+U can choose the wrong magnetic order, or give one to a crystal that really has none."], "caution": "The crystal's structure or ground state is in some doubt; see the notes after the results.", "values": {"conductivity_W_per_m_K": 5.2, "isotopically_pure_conductivity_W_per_m_K": 5.2, "conductivity_in_100_nm_grains_W_per_m_K": 3.6, "frequency_below_which_heat_is_carried_in_100_nm_grains_cm-1": {"50%": 73, "90%": 270}, "percent_of_heat_by_the_lowest_three_branches_in_100_nm_grains": 72, "lattice_thermal_diffusivity_mm2_per_s": 1.5, "isochoric_heat_capacity_MJ_per_m3_K": 3.36, "heat_carriers": {"median_free_path_nm": 47, "median_speed_km_per_s": 4.3, "median_lifetime_ps": 11, "percent_of_heat_capacity_that_carries_half_the_heat": 0.26}, "frequency_below_which_heat_is_carried_cm-1": {"50%": 61, "90%": 185}, "percent_of_heat_by_frequency_cm-1": {"0 to 50": 31, "50 to 100": 46, "100 to 150": 12, "150 to 200": 3, "200 to 250": 2, "250 to 300": 1, "300 to 350": 1, "over 350": 5}, "percent_of_heat_by_branch": {"1": 32, "2": 23, "3": 28, "4": 1, "5": 1, "6": 0, "7 to 240": 15}, "modes_that_carry_the_most_heat": [{"branch": 3, "at": "q = (1/5, 1/5, 0)", "equivalent_wavevectors": 12, "frequency_cm-1": 62, "speed_km_per_s": 7.8, "lifetime_ps": 14, "percent_of_heat": 17.9}, {"branch": 1, "at": "q = (1/5, 1/5, 0)", "equivalent_wavevectors": 12, "frequency_cm-1": 35, "speed_km_per_s": 4.4, "lifetime_ps": 38, "percent_of_heat": 14.9}, {"branch": 2, "at": "q = (1/5, 1/5, 0)", "equivalent_wavevectors": 12, "frequency_cm-1": 36, "speed_km_per_s": 4.6, "lifetime_ps": 22, "percent_of_heat": 9.5}, {"branch": 1, "at": "q = (2/5, 1/5, 1/5)", "equivalent_wavevectors": 24, "frequency_cm-1": 60, "speed_km_per_s": 4.2, "lifetime_ps": 11, "percent_of_heat": 6.1}, {"branch": 3, "at": "q = (2/5, 1/5, 1/5)", "equivalent_wavevectors": 24, "frequency_cm-1": 104, "speed_km_per_s": 6.8, "lifetime_ps": 4.2, "percent_of_heat": 5.9}, {"branch": 2, "at": "q = (2/5, 1/5, 1/5)", "equivalent_wavevectors": 24, "frequency_cm-1": 61, "speed_km_per_s": 4.3, "lifetime_ps": 8.8, "percent_of_heat": 4.9}, {"branch": 1, "at": "q = (3/5, 1/5, 0)", "equivalent_wavevectors": 24, "frequency_cm-1": 74, "speed_km_per_s": 3.9, "lifetime_ps": 9.0, "percent_of_heat": 3.6}, {"branch": 2, "at": "q = (2/5, 0, 0)", "equivalent_wavevectors": 6, "frequency_cm-1": 48, "speed_km_per_s": 4.2, "lifetime_ps": 20, "percent_of_heat": 3.1}], "heat_capacity_weighted_anharmonic_linewidth_percent_of_frequency": 2.4, "cubic_forces_at_classical_thermal_displacements_percent_of_harmonic": 19, "four_phonon_percent_of_heat_carrying_phonons_scattering": 7, "tunnelling_percent_of_conductivity": 25}, "structure": {"cell": {"a": 12.14}, "sites": [["Y", "24c", 0.125, 0, 0.25], ["Al", "24d", 0.375, 0, 0.25], ["Cr", "16a", 0, 0, 0], ["O", "96h", 0.031, 0.0539, 0.6527]], "relaxed_in": "r²SCAN+U (U = 1 eV on Cr)", "starting_structure": "a calculated one from the Materials Project"}, "ground_state": {"method": "r²SCAN+U", "program": "dft", "energy_above_hull_meV_per_atom": 0, "magnetic_order": "ferromagnetic", "kind_of_order_is_decided_in_this_method": false}, "notes_on_the_results": {"notes": ["The isotopes' scattering is by Tamura's formula, with each atom's density of modes from our own sum over 4,166 wavevectors, in place of phono3py's widths. The Boltzmann equation's time includes two further solutions that were made as checks.", "The conductivity may not be converged, since the mesh of phonons has only 125 wavevectors.", "The conductivity would be 5% higher without four-phonon scattering, and unchanged in the relaxation-time approximation.", "Our own correction for the longest sound waves, which phono3py's mesh samples poorly, gives 17% of the conductivity.", "The grains' walls are taken to scatter every phonon. The conductivity in grains includes 1.3 W/(m K) of tunnelling, which was calculated again with the walls' scattering added to the modes' widths.", "Tunnelling isn't calculated again for the mean values without four-phonon scattering and with one isotope of each element, but is held at 1.3 W/(m K).", "By the fitted force constants, the lowest optical mode at Γ is 115 cm⁻¹, with 76% of its kinetic energy on Y and 13% on O; and the lowest mode of the waves that double the cell, at N, is 83 cm⁻¹, moving the atoms mostly across the wavevector, with 51% of its kinetic energy on Y, 25% on O, 14% on Cr and 10% on Al. A mode can be low because its atoms are heavy, so these shares needn't show which atom is held most loosely.", "A separate calculation of its harmonic spectrum, by frozen waves, found no imaginary mode at its own wavevectors.", "The remaining notes are on the crystal's structure and ground state.", "The magnetic order is undecided, since the lowest states are too close to rank with confidence.", "The gap depends on the order: in r²SCAN+U and on the same k-points, another state, with opposed spins and no net moment, has a gap that is 0.30 eV wider."]}, "run_times": {"this_property": ["Drawing of randomly displaced supercells: 6 s on 4 vCPUs (AMD EPYC).", "r²SCAN+U single point, 18 runs (spin-polarised): from 38 s (320 atoms, 1 k-point) to 3.5 min (400 atoms, 2 k-points) on 16 vCPUs, summing to 39 min.", "r²SCAN+U single point, 4 runs (spin-polarised): from 5 s (240 atoms, 2 k-points) to 8 s (400 atoms, 2 k-points) on one H100 GPU, summing to 23 s.", "PBEsol+U single point, 2 runs (80 atoms, spin-polarised): 29 s (3×3×3 k-mesh) and 75 s (4×4×4 k-mesh) on 4 vCPUs.", "PBEsol+U relaxation (80 atoms, 3×3×3 k-mesh, spin-polarised, 5 steps): 73 s on 4 vCPUs (Intel Xeon 6975P-C).", "PBEsol+U single point with band energies, 2 runs (80 atoms, 4×4×4 k-mesh, spin-polarised): 42 s (bands at 8 k-points) and 45 s (bands at 17 k-points) on 16 vCPUs (AMD EPYC).", "PBEsol+U single point with band energies (80 atoms, 4×4×4 k-mesh, bands at 9 k-points, spin-polarised): 95 s on 4 vCPUs (Intel Xeon 6975P-C).", "PBEsol+U DFPT permittivity and Born charges with their ground state (80 atoms, 3×3×3 k-mesh, further k-points of its own for the field's response, spin-polarised): 58 s on 16 vCPUs (AMD EPYC).", "phono3py and FourPhonon, phonon Boltzmann transport with three-phonon scattering and randomly sampled four-phonon processes, after a fit of force constants to given forces (80 atoms, 125 three-phonon q-points): 14 min on 32 vCPUs (AMD EPYC).", "Together these used 19 vCPU-hours and 23 s of an H100."]}}